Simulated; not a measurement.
{"formula": "C16H21ClNRu", "space_group": "P-1", "property": "effective masses", "method": {"name": "r²SCAN+rVV10 without spin–orbit coupling or phonons, as the bare bands' conductivity masses, averaged over each edge's carriers at 300 K", "program": "The DFT code and BoltzTraP2 26.3.1"}, "notes": ["A carrier's mass is the harmonic mean over directions.", "The distance to the next band is the least at one k-point, among the states within 0.1 eV of the edge.", "A density-of-states mass gives the effective density of states at 300 K, and can lie under the conductivity mass where a band isn't parabolic.", "Values are capped at 50 mₑ. A heavier mass is only rough, and the interpolation's noise can make it far too light.", "Coordinates of k are in the reciprocal axes of the conventional cell."], "caution": "Some of these results are doubtful; see the notes after them.", "values": {"electron_mass_mₑ": "over 50", "electron_masses_by_direction_mₑ": {"at 9° from [01−1]": 32, "at 16° from [1−1−1]": "over 50", "at 17° from [110]": "over 50"}, "electron_density_of_states_mass_mₑ": 13, "effective_density_of_conduction_states_at_300_K_per_cm3": 1.1e+21, "conduction_bottom_at": "zone-boundary point k = (0, 0, 0.5)", "distance_to_the_next_conduction_band_eV": 1.05, "hole_mass_mₑ": 13, "hole_masses_by_direction_mₑ": {"at 2° from b": 4.7, "at 6° from the normal to the ab plane": "over 50", "at 7° from the normal to the bc plane": "over 50"}, "hole_density_of_states_mass_mₑ": 11, "effective_density_of_valence_states_at_300_K_per_cm3": 9.3e+20, "valence_top_at": "zone-boundary point k = (0.5, 0.5, 0.5)", "distance_to_the_next_valence_band_eV": 0.51}, "structure": {"cell": {"a": 9.17, "b": 9.331, "c": 10.088, "alpha": 63.58, "beta": 81.84, "gamma": 68.63}, "sites": [["N", "2i", 0.0931, 0.4406, 0.1473], ["H", "2i", 0.0087, 0.6189, 0.341], ["H", "2i", 0.0499, 0.7599, 0.1629], ["H", "2i", 0.0286, 0.1498, 0.282], ["H", "2i", 0.0605, 0.049, 0.0872], ["H", "2i", 0.0914, 0.1597, 0.7269], ["H", "2i", 0.1225, 0.57, 0.5511], ["H", "2i", 0.1265, 0.5381, 0.1365], ["H", "2i", 0.148, 0.9097, 0.5203], ["H", "2i", 0.2406, 0.9593, 0.1851], ["H", "2i", 0.2282, 0.9221, 0.0299], ["H", "2i", 0.2601, 0.6369, 0.5918], ["H", "2i", 0.3243, 0.4771, 0.527], ["H", "2i", 0.2891, 0.4287, 0.3188], ["H", "2i", 0.3402, 0.9258, 0.656], ["H", "2i", 0.3922, 0.0903, 0.2297], ["H", "2i", 0.4115, 0.1879, 0.5549], ["H", "2i", 0.4515, 0.5652, 0.756], ["H", "2i", 0.4107, 0.6299, 0.237], ["H", "2i", 0.4469, 0.5928, 0.0765], ["H", "2i", 0.4514, 0.9872, 0.8711], ["H", "2i", 0.4834, 0.7904, 0.868], ["Ru", "2i", 0.1357, 0.4419, 0.9385], ["C", "2i", 0.0426, 0.2658, 0.7584], ["C", "2i", 0.1129, 0.1563, 0.3422], ["C", "2i", 0.1526, 0.3033, 0.2846], ["C", "2i", 0.1681, 0.2798, 0.8258], ["C", "2i", 0.181, 0.0225, 0.4752], ["C", "2i", 0.187, 0.017, 0.0753], ["C", "2i", 0.2393, 0.5263, 0.5977], ["C", "2i", 0.2283, 0.1703, 0.9742], ["C", "2i", 0.2547, 0.3952, 0.7538], ["C", "2i", 0.2588, 0.3141, 0.364], ["C", "2i", 0.2891, 0.0317, 0.5523], ["C", "2i", 0.3275, 0.1789, 0.4959], ["C", "2i", 0.3558, 0.2156, 0.9935], ["C", "2i", 0.373, 0.3514, 0.8591], ["C", "2i", 0.4579, 0.1285, 0.1286], ["C", "2i", 0.4977, 0.4284, 0.8244], ["Cl", "2i", 0.1879, 0.7072, 0.8906]], "relaxed_in": "r²SCAN+rVV10", "starting_structure": "a measured one from the Crystallography Open Database"}, "ground_state": {"method": "r²SCAN+rVV10", "program": "dft", "energy_above_hull_meV_per_atom": 134, "magnetic_order": "none"}, "notes_on_the_results": {"notes": ["Electrons, whose edge lies at the zone-boundary point k = (0, 0, 0.5): 31.7 mₑ at 9° from [01−1], 60 at 16° from [1−1−1] and 290 at 17° from [110], with a harmonic mean of 58. Their density-of-states mass, with all bands and valleys, is 12.8 mₑ. At the edge's own wavevector, the next band lies 1.12 eV higher. Among the states within 0.1 eV of the edge, that vertical distance falls to about 1.05 eV.", "Holes, whose edge lies at the zone-boundary point k = (0.5, 0.5, 0.5): 4.67 mₑ at 2° from b, 58 at 6° from the normal to the ab plane and 220 at 7° from the normal to the bc plane, with a harmonic mean of 12.7. Their density-of-states mass, with all bands and valleys, is 11.1 mₑ. At the edge's own wavevector, the next band lies 0.60 eV lower. Among the states within 0.1 eV of the edge, that vertical distance falls to about 0.51 eV.", "The gap of these bands, 1.12 eV, is well under HSE06's with spin–orbit coupling, 2.07, so their edges may be other states than the real ones, or have other shapes.", "The remaining notes are on the crystal's structure and ground state.", "In our tests on crystals of molecules, so narrow a gap in r²SCAN+rVV10 was typically 25 to 40% narrower than HSE06's."], "on_the_method": {"known_error": "We have no test on crystals of molecules or on bands as narrow as its electrons' and holes', whose masses depend strongly on the functional, and whose real carriers often hop as small polarons."}}, "run_times": {"this_property": ["r²SCAN+rVV10 single point with band energies, 5 runs (80 atoms, 18 k-points): from 10 s (bands at 1 k-point) to 2.3 min (bands at 320 k-points) on 16 vCPUs, summing to 5.7 min.", "BoltzTraP2, band interpolation and Boltzmann transport (80 atoms, 2 bands, 206 irreducible k-points): 2 s on 4 vCPUs (AMD EPYC).", "Together these used 91 vCPU-minutes."]}}